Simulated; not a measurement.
{"formula": "DyOs2Si2", "space_group": "I4/mmm", "property": "surface energy and work function", "of": {"face": "(1 0 1)", "terminations": ["Dy, with Os at 0.95 Å beneath it as cut", "Os, with Si at 0.46 Å beneath it as cut"]}, "method": {"name": "r²SCAN on a slab", "program": "our DFT code", "known_error": "In our r²SCAN tests, work functions were 0.2 eV too low on average and up to 0.7 (37 faces of 16 crystals), and five elements' mean surface energies within 21% of measurement; compounds' are untested."}, "notes": ["The surface stress is rough: in our test on one face of a metal, it went from 0.8 to 1.9 N/m with the mesh and the thickness.", "The cut breaks 18.4 Dy–Os (3.18 Å), 18.4 Dy–Si (3.19 Å), 9.2 Os–Os (2.94 Å) and 9.2 Os–Si (2.38 Å) bonds per nm², for the two new faces together.", "The slab's two sides differ, so its energy and stress are their means, and any pair of numbers is in the order of the terminations.", "The slab is bare and stoichiometric. A learned potential (PET-OMat) chose its cut and starting positions, from which r²SCAN relaxed it, with its middle held. A reconstruction may have been missed, and no other thickness was tried.", "The values leave out spin–orbit coupling.", "The remaining notes are on the crystal's structure and ground state.", "Dy is calculated as trivalent, with its 4f electrons held in the core, so their moment and levels are left out. Its PAW file is pslibrary's, regenerated with an added f projector that was set by agreement with VASP.", "The ground state's values with spin–orbit coupling are our DFT code's without it, plus the changes that VASP finds in r²SCAN, since our DFT code can't add it with our PAW files that hold 4f electrons in the core."], "values": {"mean_surface_energy_J_per_m2": 2.63, "work_function_eV": [3.16, 4.85], "mean_tensile_surface_stress_averaged_over_directions_N_per_m": 1.2, "outer_atoms_move_out_from_slab_middle_A": [{"Dy": -0.3}, {"Os": -0.16}]}, "structure": {"cell": {"a": 4.157, "c": 9.605}, "sites": [["Dy", "2a", 0, 0, 0], ["Os", "4d", 0, 0.5, 0.25], ["Si", "4e", 0, 0, 0.3711]], "relaxed_in": "r²SCAN", "starting_structure": "a calculated one from the Materials Project", "slab": {"atoms": 20, "thickness_A": 15.3, "surface_cell": {"a": 4.16, "b": 5.63, "gamma": 111.7}}}, "ground_state": {"method": "r²SCAN", "program": "our DFT code", "energy_above_hull_meV_per_atom": 0, "magnetic_order_without_4f_moments": "none"}, "notes_on_the_results": {"notes": ["Another cut of this face gives 2.63 J/m²."]}, "run_times": {"this_property": ["The learned potential PET-OMat, first guess at the structure, which DFT may not use (5 atoms): 14 s on 4 vCPUs (AMD EPYC).", "The learned potential PET-OMat, screening and relaxations of candidate slabs, 3 runs (at most 112 atoms): from 25 s (1 face) to 1.7 min (12 faces) on 16 vCPUs, summing to 2.8 min.", "Our DFT code, r²SCAN relaxation in a fixed cell, 5 runs (cell with vacuum): from 28 s (20 atoms, 81 k-points, 5 steps) to 95 s (30 atoms, 45 k-points, 6 steps) on 16 vCPUs, summing to 5.3 min.", "Our DFT code, r²SCAN single point, 4 runs: from 31 s to 54 s (both of those: 5 atoms, 2,366 k-points) on 4 vCPUs (Intel Xeon), summing to 2.8 min.", "Our DFT code, r²SCAN single point, 6 runs: from 25 s (10 atoms, 1,400 k-points) to 1.9 min (30 atoms, 91 k-points, cell with vacuum) on 16 vCPUs, summing to 6.8 min.", "Together these used 4.2 vCPU-hours.", "These runs were for 5 cuts of its faces together."]}}